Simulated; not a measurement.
{"formula": "Ca3TeO6", "space_group": "R-3", "property": "elastic stiffness", "method": {"name": "r²SCAN, from the stresses under strains of about 1% with the atoms relaxed, at 0 K", "program": "dft", "known_error": "In our tests of r²SCAN on semiconductors and insulators without moments, the bulk modulus was typically 6% from the measured one (167 crystals), and the shear modulus 4%, mostly too high (57)."}, "notes": ["The constants are the independent ones, in Voigt's notation, with x along a and y in the plane of a and b.", "The first three moduli are a polycrystal's, as Hill's means of Reuss's and Voigt's bounds, and they give the sound speeds and the Debye temperature. The hydrostatic bulk modulus is a single crystal's, in the limit of zero pressure. The minimum conductivity is Cahill's estimate of what vibrations alone would carry in the same solid fully disordered, at high temperature, and isn't the crystal's.", "An elastically stable crystal can still have unstable vibrations.", "The values leave out spin–orbit coupling.", "The remaining notes are on the crystal's structure and ground state.", "The gap in r²SCAN is typically 20 to 30% too narrow, by our tests."], "structure": {"cell": {"a": 9.392, "c": 11.05}, "sites": [["Ca", "18f", 0.0389, 0.2684, 0.2085], ["Te", "3a", 0, 0, 0], ["Te", "3b", 0, 0, 0.5], ["O", "18f", 0.0262, 0.1767, 0.8955], ["O", "18f", 0.0287, 0.1863, 0.4047]], "relaxed_in": "r²SCAN", "starting_structure": "a calculated one from the Open Quantum Materials Database"}, "values": {"bulk_modulus_GPa": 112, "shear_modulus_GPa": 51.2, "young_modulus_GPa": 133, "poisson_ratio": 0.3, "elastically_stable": true, "elastic_constants_GPa": {"C11": 193, "C12": 70.3, "C13": 81.3, "C33": 155, "C44": 48.4, "C14": 0.8, "C15": 7.5}, "density_g_per_cm3": 4.06, "hydrostatic_bulk_modulus_GPa": 111, "bulk_modulus_bounds_GPa": [111, 112], "shear_modulus_bounds_GPa": [50.2, 52.2], "universal_anisotropy_index": 0.2, "bulk_over_shear_modulus": 2.18, "young_moduli_along_x_y_z_GPa": [144, 144, 105], "linear_compressibilities_along_x_y_z_per_TPa": [2.67, 2.67, 3.65], "longitudinal_sound_speed_km_per_s": 6.66, "transverse_sound_speed_km_per_s": 3.55, "mean_sound_speed_km_per_s": 3.97, "debye_temperature_K": 489, "minimum_lattice_thermal_conductivity_W_per_m_K": 1.3}, "ground_state": {"method": "r²SCAN", "program": "dft", "energy_above_hull_meV_per_atom": 0, "magnetic_order": "none"}, "run_times": {"this_property": ["r²SCAN relaxation in a fixed cell for the elastic constants, 5 runs (20 atoms, 81 k-points): from 9 s (2 steps) to 22 s (4 steps) on 16 vCPUs (AMD EPYC), summing to 87 s."]}}